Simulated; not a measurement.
{"formula": "YRu2Zn2B", "space_group": "P4/mmm", "property": "relaxed structure and formation energy", "method": {"name": "r²SCAN", "program": "dft", "known_error": "On alloys and other crystals with few anions or none in our tests, it missed measured formation enthalpies by 0.05 eV per atom and volumes by 1.5% on average. Its competing phases and elements may have used any of our builds. Put on one zero, their energies agreed within 0.13 meV per atom in nine of ten, but about one magnetic run in fifty ended in another state."}, "notes": ["A learned potential took the relaxation's first steps, and DFT finished it. No distortion of lower symmetry was looked for, except any that an order of spins or orbitals brings, so the crystal may be unstable against one.", "The hull is built from a list of measured and predicted phases of these elements, in the same method. Most of those were relaxed by a learned potential and then loosely by DFT, which in a few left the potential's cell as it was.", "In our tests the cohesive energies of 22 transition metals missed by 0.4 eV per atom on average, and a compound carries its elements' errors in proportion.", "The states at the Fermi level are averaged over about 0.1 eV.", "Our list of phases has no other structure of this formula, so none was compared."], "structure": {"cell": {"a": 4.176, "c": 5.296}, "sites": [["Y", "1a", 0, 0, 0], ["Ru", "2e", 0, 0.5, 0.5], ["Zn", "2h", 0.5, 0.5, 0.2289], ["B", "1b", 0, 0, 0.5]], "relaxed_in": "r²SCAN", "before_relaxation": {"source": "a calculated one from the Alexandria database", "space_group": "P4/mmm", "cell": {"a": 4.2, "c": 5.362}, "sites": [["Y", "1a", 0, 0, 0], ["Ru", "2e", 0, 0.5, 0.5], ["Zn", "2h", 0.5, 0.5, 0.2267], ["B", "1b", 0, 0, 0.5]]}}, "values": {"formation_energy_eV_per_atom": -0.422, "energy_above_hull_meV_per_atom": 0, "cohesive_energy_eV_per_atom": 4.73, "band_gap_eV": 0.0, "states_at_fermi_level_per_eV_per_atom": 0.45, "unenhanced_sommerfeld_coefficient_mJ_per_K2_per_mol_of_atoms": 1.07, "density_g_per_cm3": 7.78, "volume_Å3_per_atom": 15.4, "magnetic_order": "none", "dimensions_of_bonding": 3, "is_polar": false, "nearest_neighbours_Å": {"Ru–B": 2.09, "Zn–Zn": 2.42, "Y–B": 2.65}, "neighbours": {"Y": "2 B at 2.65 Å (180° apart), 8 Zn at 3.19 Å and 8 Ru at 3.37 Å", "Ru": "2 B at 2.09 Å (180° apart), 4 Zn at 2.53 Å, 4 Ru at 2.95 Å and 4 Y at 3.37 Å", "Zn": "1 Zn at 2.42 Å, 4 Ru at 2.53 Å and 4 Y at 3.19 Å [1 more Zn at 2.87 Å]", "B": "4 Ru at 2.09 Å and 2 Y at 2.65 Å [BRu₄Y₂ octahedron]"}, "lowest_mixture_of_other_formulas": [{"formula": "YRuZn4", "space_group": "F-43m", "share_of_atoms": 0.5, "formation_energy_eV_per_atom": -0.33, "structure_is_from": "Alexandria"}, {"formula": "YRu2B2", "space_group": "Fddd", "share_of_atoms": 0.417, "formation_energy_eV_per_atom": -0.617, "structure_is_by_analogy": true}, {"formula": "Ru", "share_of_atoms": 0.083}], "energy_above_that_mixture_meV_per_atom": 0}, "notes_on_the_results": {"notes": ["The formation energy is relative to hcp Y (ferromagnetic in r²SCAN, unlike the real metal; the moments lower that metal by about 40 meV per Y atom), hcp Ru, hcp Zn and α-rhombohedral B.", "No lower state came from starting with parallel or opposed spins."]}, "run_times": {"relaxation_and_ground_state": ["The learned potential PET-MAD, first guess at the structure, which DFT may not use (6 atoms): 15 s on 4 vCPUs (AMD EPYC).", "r²SCAN single point, 13 runs: from 6 s (6 atoms, 360 k-points, light settings) to 28 s (12 atoms, 180 k-points, spin-polarised, light settings) on 4 vCPUs (AMD EPYC), summing to 2.8 min.", "r²SCAN relaxation (6 atoms, 400 k-points, 5 steps): 15 s on 4 vCPUs (AMD EPYC).", "r²SCAN single point with band energies (6 atoms, 490 k-points, bands at 228 k-points): 12 s on 4 vCPUs (AMD EPYC).", "Together these used 14 vCPU-minutes."]}}